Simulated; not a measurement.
{"formula": "Cs4Ge3Br10", "space_group": "I4/mmm", "property": "relaxed structure and formation energy", "method": {"name": "r²SCAN+rVV10", "program": "dft"}, "notes": ["A learned potential took the relaxation's first steps, and DFT finished it. No distortion of lower symmetry was looked for, except any that an order of spins or orbitals brings, so the crystal may be unstable against one.", "The hull is built from a list of measured and predicted phases of these elements, in the same method. Most of those were relaxed by a learned potential and then loosely by DFT, which in a few left the potential's cell as it was.", "A label such as Cs1 counts that element's sites, in the structure's order.", "The formation energy is relative to bcc Cs, diamond Ge and solid Br₂.", "Our list of phases has no other structure of this formula, so none was compared."], "caution": "Some of these results are doubtful; see the notes after them.", "values": {"formation_energy_eV_per_atom": -1.328, "energy_above_hull_meV_per_atom": 8, "cohesive_energy_eV_per_atom": 3.1, "band_gap_eV": 0.92, "gap_is_direct": true, "least_direct_gap_eV": 0.92, "density_g_per_cm3": 4.31, "volume_Å3_per_atom": 35.12, "magnetic_order": "none", "dimensions_of_bonding": 3, "is_polar": false, "nearest_neighbours_Å": {"Ge–Br": 2.74, "Cs–Br": 3.58}, "neighbours": {"Cs1": "9 Br (1 at 3.58, 4 at 3.69 and 4 at 3.90 Å)", "Cs2": "12 Br (4 at 3.84, 4 at 3.88 and 4 at 3.91 Å) [CsBr₁₂ cuboctahedron]", "Ge1 and Ge2": "6 Br at 2.74 to 2.82 Å [GeBr₆ octahedron]", "Br1, Br2 and Br4": "2 Ge at 2.74 to 2.82 Å (176 to 180° apart) and 4 Cs at 3.69 to 3.91 Å", "Br3": "1 Ge at 2.74 Å and 5 Cs (1 at 3.58 and 4 at 3.90 Å)"}, "lowest_mixture_of_other_formulas": [{"formula": "CsGeBr3", "space_group": "R3m", "share_of_atoms": 0.882, "formation_energy_eV_per_atom": -1.239, "structure_is_from": "the Materials Project"}, {"formula": "CsBr", "space_group": "Pm-3m", "share_of_atoms": 0.118, "formation_energy_eV_per_atom": -2.06, "structure_is_from": "the Materials Project"}], "energy_above_that_mixture_meV_per_atom": 8}, "structure": {"cell": {"a": 5.488, "c": 39.646}, "sites": [["Cs", "4e", 0, 0, 0.2999], ["Cs", "4e", 0, 0, 0.4322], ["Ge", "2a", 0, 0, 0], ["Ge", "4e", 0, 0, 0.1405], ["Br", "4c", 0, 0.5, 0], ["Br", "4e", 0, 0, 0.0694], ["Br", "4e", 0, 0, 0.2096], ["Br", "8g", 0, 0.5, 0.138]], "relaxed_in": "r²SCAN+rVV10", "before_relaxation": {"source": "a calculated one from the Alexandria database", "space_group": "I4/mmm", "cell": {"a": 5.613, "c": 40.501}, "sites": [["Cs", "4e", 0, 0, 0.3001], ["Cs", "4e", 0, 0, 0.4326], ["Ge", "2a", 0, 0, 0], ["Ge", "4e", 0, 0, 0.1406], ["Br", "4c", 0, 0.5, 0], ["Br", "4e", 0, 0, 0.0692], ["Br", "4e", 0, 0, 0.2086], ["Br", "8g", 0, 0.5, 0.1386]]}}, "notes_on_the_results": {"notes": ["Through its 6 Br, Ge1 shares corners with 6 Ge (Ge–Br–Ge 180°). Through its 6 Br, Ge2 shares corners with 5 Ge (Ge–Br–Ge 176 to 180°). That count leaves out Cs.", "The relaxed crystal is itself among the listed phases, one from Alexandria.", "No moments survive from a start with parallel spins.", "The band gap is direct, at the zone-boundary point k = (0.5, 0.5, 0). Here k is in the reciprocal axes of the conventional cell.", "At its size, the gap in r²SCAN+rVV10 is typically 20 to 40% too narrow, by our tests, and can be under half the real one."], "on_the_method": {"known_error": "On compounds with a large volume per atom in our tests, it missed measured formation enthalpies by 0.06 eV per atom and volumes by 1.7% on average. Its competing phases and elements may have used any of our builds. Put on one zero, their energies agreed within 0.13 meV per atom in nine of ten, but about one magnetic run in fifty ended in another state."}}, "run_times": {"relaxation_and_ground_state": ["The learned potential PET-MAD, first guess at the structure, which DFT may not use (17 atoms): 15 s on 4 vCPUs (Intel Xeon).", "r²SCAN+rVV10 single point (17 atoms, 25 k-points, spin-polarised): 20 s on 4 vCPUs (Intel Xeon).", "r²SCAN+rVV10 relaxation, 2 runs (17 atoms): 8 s (25 k-points, 7 steps) and 8 s (81 k-points, 3 steps) on 16 vCPUs (AMD EPYC).", "r²SCAN+rVV10 single point with band energies (17 atoms, 25 k-points, bands at 30 k-points): 10 s on 16 vCPUs (Intel Xeon).", "r²SCAN+rVV10 single point with band energies, 3 runs (17 atoms, 25 k-points): from 18 s (bands at 5 k-points) to 20 s (bands at 9 k-points) on 4 vCPUs (Intel Xeon), summing to 57 s.", "Together these used 13 vCPU-minutes."]}}